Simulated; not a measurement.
{"formula": "C12H10Br4", "space_group": "P-1", "property": "effective masses", "method": {"name": "r²SCAN+rVV10 without spin–orbit coupling or phonons, as the bare bands' conductivity masses, averaged over each edge's carriers at 300 K", "program": "The DFT code and BoltzTraP2 26.3.1"}, "notes": ["A carrier's mass is the harmonic mean over directions.", "The distance to the next band is the least at one k-point, among the states within 0.1 eV of the edge.", "Values are capped at 50 mₑ. A heavier mass is only rough, and the interpolation's noise can make it far too light.", "Coordinates of k are in the reciprocal axes of the conventional cell.", "The remaining notes are on the crystal's structure and ground state.", "In a crystal of molecules, the gap in r²SCAN+rVV10 was typically 35 to 45% narrower than by G₀W₀ in our tests."], "structure": {"cell": {"a": 6.866, "b": 8.389, "c": 11.774, "alpha": 94.15, "beta": 91.83, "gamma": 110.83}, "sites": [["C", "2i", 0.0074, 0.2395, 0.0314], ["C", "2i", 0.0342, 0.87, 0.6187], ["C", "2i", 0.0358, 0.6972, 0.6544], ["C", "2i", 0.0577, 0.3399, 0.2319], ["C", "2i", 0.0476, 0.7842, 0.8569], ["C", "2i", 0.0858, 0.9942, 0.726], ["C", "2i", 0.1684, 0.3893, 0.0092], ["C", "2i", 0.2178, 0.488, 0.2096], ["C", "2i", 0.2138, 0.939, 0.8155], ["C", "2i", 0.2731, 0.5121, 0.0978], ["C", "2i", 0.2612, 0.7085, 0.6817], ["C", "2i", 0.377, 0.8745, 0.7609], ["H", "2i", 0.0411, 0.4065, 0.4115], ["H", "2i", 0.056, 0.007, 0.235], ["H", "2i", 0.0767, 0.8556, 0.0377], ["H", "2i", 0.1183, 0.1445, 0.4198], ["H", "2i", 0.1496, 0.9159, 0.5553], ["H", "2i", 0.2103, 0.4108, 0.9221], ["H", "2i", 0.2569, 0.5998, 0.7277], ["H", "2i", 0.2989, 0.5839, 0.2785], ["H", "2i", 0.2879, 0.0395, 0.8837], ["H", "2i", 0.3976, 0.6281, 0.0796], ["Br", "2i", 0.2014, 0.2363, 0.6887], ["Br", "2i", 0.4041, 0.674, 0.5458], ["Br", "2i", 0.4185, 0.944, 0.3143], ["Br", "2i", 0.4634, 0.1842, 0.117]], "relaxed_in": "r²SCAN+rVV10", "starting_structure": "a measured one from the Crystallography Open Database"}, "values": {"electron_mass_mₑ": 4.8, "electron_masses_by_direction_mₑ": {"at 26° from [11−1]": 2.4, "at 8° from [111]": 6.9, "at 7° from [1−10]": 17}, "electron_density_of_states_mass_mₑ": 5.7, "effective_density_of_conduction_states_at_300_K_per_cm3": 3.4e+20, "conduction_bottom_at": "near k = (−0.33, 0.3, 0.33)", "distance_to_the_next_conduction_band_eV": 0.02, "hole_mass_mₑ": 3.9, "hole_masses_by_direction_mₑ": {"along a": 1.5, "at 13° from [01−1]": 12, "at 19° from [011]": "over 50"}, "hole_density_of_states_mass_mₑ": 5.6, "effective_density_of_valence_states_at_300_K_per_cm3": 3.3e+20, "valence_top_at": "zone-boundary point k = (0, 0.5, 0)", "distance_to_the_next_valence_band_eV": 0.09}, "ground_state": {"method": "r²SCAN+rVV10", "program": "dft", "energy_above_hull_meV_per_atom": 149, "magnetic_order": "none"}, "notes_on_the_results": {"notes": ["Holes, whose edge lies at the zone-boundary point k = (0, 0.5, 0): 1.47 mₑ along a, 12.0 at 13° from [01−1] and 200 at 19° from [011], with a harmonic mean of 3.91. Their density-of-states mass, with all bands and valleys, is 5.57 mₑ. At the edge's own wavevector, the next band lies 0.19 eV lower. Among the states within 0.1 eV of the edge, that vertical distance falls to about 0.09 eV."], "on_the_method": {"known_error": "We have no test on crystals of molecules or on bands as narrow as its electrons' and holes', whose masses depend strongly on the functional, and whose real carriers often hop as small polarons."}}, "run_times": {"this_property": ["r²SCAN+rVV10 single point with band energies, 6 runs (52 atoms, 18 k-points): from 10 s (bands at 1 k-point) to 52 s (bands at 320 k-points) on 16 vCPUs, summing to 2.5 min.", "BoltzTraP2, band interpolation and Boltzmann transport (52 atoms, 9 bands, 336 irreducible k-points): 4 s on 4 vCPUs (AMD EPYC).", "Together these used 40 vCPU-minutes."]}}